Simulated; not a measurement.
{"material": "TiSi on CdTe(001)", "family": "semiconductors under one contact", "design": {"semiconductor": "CdTe", "face": "(001)", "contact": "TiSi"}, "name": "TiSi on CdTe(001)", "semiconductor": "CdTe", "semiconductor_face": "(001)", "contact": "TiSi", "contact_structure": "FeB type", "contact_space_group": "Pnma", "spin": "none, so any magnetic order is left out", "terminating_element": null, "segregated_element": null, "method": "Periodic cells of alternating semiconductor and contact, each with two interfaces and its own orientation of the contact, which takes the strain. The learned potential PET-MAD chose each cell's endings and arrangement. Our DFT code then relaxed all but the semiconductor's middle in r²SCAN (PAW, 480 eV). A barrier joins r²SCAN's Fermi level to the bulk's HSE06 band edges through the electrostatic potential in that middle, with spin–orbit coupling in the valence edge. It and the interface energy are means of the cell's two interfaces. The interface energy is against the bulk semiconductor and the strained contact, whose strain energy is the learned potential's, at the chemical potentials given, which are in the middle of any range that is left free, and against the pure element for any added atoms. That with no reservoir has each cell at the potentials that favour it least, of those that the two crystals allow. A relaxation has settled once its forces are under 0.12 eV/Å and the next step promises under 0.03 eV, or once they are under 0.35 eV/Å and two steps have gained under 0.03 eV.", "check_against_measurements": {"summary": "The calculated electron barriers were compared with 84 published values, for cleanly laid metals and a few silicides on 16 semiconductors, and their difference between two semiconductors under one contact was 0.42 eV off (root mean square), or 0.38 eV without two partly finished cases. Diamond, SiC, GaN and ZnO were then set aside, as their barriers had been 0.6 to 1.2 eV off in separate checks of changing the contact, and on the other eleven it was 0.30 eV off, against 0.58 eV for predicting none, with barriers that were 0.16 eV too low on average, and nearly 0.4 eV on ZnS, ZnTe and CdTe. The difference between two contacts on one III–V crystal was worse than predicting none, and so was that between two nitrides or other such compounds on Si or Ge. On Ge, counting a later comparison, six of the seven contacts that were calculated under 0.35 eV measure 0.49 to 0.60. The ordered alloys, InAs, GaSb, AlSb, AlP, BP, BAs, BeTe, CdSe, the polar faces of CdS, compound contacts on any of these but Si and Ge, hole barriers, interface energies and the effect of changing the face are unchecked.", "properties": {"electron barrier": {"bar": "missed, with an error in a change of 0.42 eV, against a bar of 0.40 and 1.50 for predicting no change, once two partly finished cases are counted", "least_change_taken_as_resolved": "0.45 eV"}}, "failed": {"a barrier's change between two contacts on one III–V crystal": "an error in a change of 0.22 eV, against a bar of 0.40 and 0.17 for predicting no change", "a barrier's change between two nitrides or other such compounds on Si or Ge": "an error in a change of 0.36 eV, against a bar of 0.40 and 0.26 for predicting no change"}}, "notes": ["every interface is clean and at 0 K; the search lets the outer 3 to 4 Å of each crystal mix, which for a reactive metal can take up most or all of the contact, as that may be only 11 Å thick", "the search is short and can miss the lowest arrangement, and the barriers have no image lowering or band bending", "the k-mesh is shifted to leave out the zone's centre, so states at a band's very edge aren't sampled; a negative barrier means that the Fermi level lies in the band, and its size is rough", "VASP supplied the band edges' small steps from the k-mesh to the true extrema, and the spin–orbit shift"], "caution": "Some of these results are doubtful; see the notes after them.", "electron_barrier_eV": 0.66, "hole_barrier_eV": 0.59, "hse06_band_gap_eV": 1.24, "interface_energy_J_per_m2": 0.76, "interface_energy_with_no_reservoir_J_per_m2": 1.75, "values_are": "means over the cells", "cells_without_a_result": 0, "barrier_standard_error_eV": 0.27, "barrier_standard_error_is": "from the difference between a cell's two interfaces", "chemical_potentials_against_the_elements_eV": {"Cd": -0.57, "Te": -0.57, "Ti": -0.8, "Si": -0.8}, "cells": [{"contact_face": "(011)", "contact_strains_percent": [6.3, 0.8], "area_angstrom2": 43.0, "formula": "Cd13Si16Te16Ti20", "electron_barrier_eV": 0.85, "hole_barrier_eV": 0.39, "interface_energy_J_per_m2": 0.66, "rough_electron_barriers_at_the_semiconductors_upper_and_lower_faces_from_the_field_in_its_middle_eV": [1.39, 0.31], "k_mesh": [4, 4, 1], "largest_force_eV_per_angstrom": 0.051, "relaxation_settled": true, "thickest_mixed_layer_angstrom": 0.0, "contact_atoms": 36, "contact_atoms_over_3.6_angstrom_from_the_semiconductors": 27, "structure_from_the_learned_potential": {"lattice_angstrom": [[4.639, 4.639, 0.0], [-4.639, 4.639, 0.0], [3.238, -1.28, 37.621]], "species": ["Ti", "Ti", "Si", "Si", "Si", "Si", "Ti", "Ti", "Ti", "Ti", "Te", "Te", "Cd", "Cd", "Te", "Te", "Cd", "Cd", "Te", "Te", "Cd", "Cd", "Te", "Te", "Cd", "Cd", "Te", "Te", "Cd", "Cd", "Te", "Te", "Cd", "Cd", "Te", "Te", "Cd", "Te", "Te", "Ti", "Ti", "Ti", "Ti", "Si", "Si", "Si", "Si", "Ti", "Ti", "Ti", "Ti", "Si", "Si", "Si", "Si", "Ti", "Ti", "Ti", "Ti", "Si", "Si", "Si", "Si", "Ti", "Ti"], "cartesian_positions_angstrom": [[-1.896, 3.285, -15.546], [1.122, 4.94, -15.543], [3.665, 5.41, -14.827], [-1.395, 5.819, -14.82], [0.286, 2.775, -14.119], [0.577, 7.129, -14.067], [2.731, 3.352, -13.598], [-3.447, 4.955, -13.524], [-0.162, 4.874, -12.861], [-1.942, 1.963, -12.854], [2.062, 4.496, -11.16], [-2.202, 4.162, -11.124], [0.164, 1.431, -10.891], [-0.047, 4.73, -9.031], [0.028, 2.144, -8.123], [-0.018, 7.314, -8.276], [-2.442, 2.305, -6.566], [2.444, 2.314, -6.538], [-2.32, 4.639, -4.92], [2.32, 4.639, -4.92], [4.639, 4.639, -3.28], [0.0, 4.639, -3.28], [0.0, 2.32, -1.64], [0.0, 6.959, -1.64], [2.32, 6.959, 0.0], [2.32, 2.32, 0.0], [-2.32, 4.639, 1.64], [2.32, 4.639, 1.64], [4.639, 4.639, 3.28], [0.0, 4.639, 3.28], [0.0, 2.32, 4.92], [0.0, 6.959, 4.92], [2.32, 6.953, 6.6], [2.322, 2.314, 6.585], [-2.635, 4.643, 8.231], [2.614, 4.625, 8.231], [-0.011, 4.616, 8.797], [0.196, 6.825, 11.149], [-0.121, 2.451, 11.155], [-0.397, 4.732, 12.814], [2.435, 6.541, 12.819], [-0.467, 8.032, 13.534], [1.11, 1.844, 13.539], [-2.65, 4.012, 14.059], [1.711, 4.294, 14.064], [3.684, 5.581, 14.786], [-1.348, 5.974, 14.786], [1.179, 6.48, 15.513], [-0.458, 3.47, 15.513], [-3.493, 5.067, 16.282], [2.774, 3.434, 16.279], [-0.974, 5.523, 17.071], [3.227, 5.956, 17.072], [0.274, 7.617, 17.648], [0.682, 2.568, 17.648], [-1.858, 3.453, 18.429], [1.158, 5.077, 18.435], [-1.886, 6.672, 19.151], [-0.262, 0.407, 19.156], [0.624, 7.153, 19.939], [0.212, 2.92, 19.939], [-2.762, 4.606, 20.514], [2.306, 4.163, 20.517], [-0.247, 5.06, 21.304], [-1.876, 2.04, 21.304]]}, "structure_relaxed_in_r2scan": {"lattice_angstrom": [[4.639, 4.639, 0.0], [-4.639, 4.639, 0.0], [3.27, -1.257, 37.633]], "species": ["Ti", "Ti", "Si", "Si", "Si", "Si", "Ti", "Ti", "Ti", "Ti", "Te", "Te", "Cd", "Cd", "Te", "Te", "Cd", "Cd", "Te", "Te", "Cd", "Cd", "Te", "Te", "Cd", "Cd", "Te", "Te", "Cd", "Cd", "Te", "Te", "Cd", "Cd", "Te", "Te", "Cd", "Te", "Te", "Ti", "Ti", "Ti", "Ti", "Si", "Si", "Si", "Si", "Ti", "Ti", "Ti", "Ti", "Si", "Si", "Si", "Si", "Ti", "Ti", "Ti", "Ti", "Si", "Si", "Si", "Si", "Ti", "Ti"], "cartesian_positions_angstrom": [[-1.908, 3.3, -15.546], [1.114, 4.921, -15.548], [3.643, 5.405, -14.833], [-1.43, 5.8, -14.808], [0.277, 2.754, -14.158], [0.562, 7.092, -14.102], [2.719, 3.387, -13.615], [-3.465, 4.899, -13.515], [-0.138, 4.842, -12.882], [-1.96, 1.988, -12.873], [2.076, 4.515, -11.174], [-2.145, 4.177, -11.109], [0.197, 1.524, -10.968], [-0.045, 4.729, -8.953], [0.04, 2.123, -8.148], [-0.008, 7.326, -8.28], [-2.44, 2.307, -6.556], [2.453, 2.315, -6.532], [-2.32, 4.639, -4.92], [2.32, 4.639, -4.92], [4.639, 4.639, -3.28], [0.0, 4.639, -3.28], [0.0, 2.32, -1.64], [0.0, 6.959, -1.64], [2.32, 6.959, 0.0], [2.32, 2.32, 0.0], [-2.32, 4.639, 1.64], [2.32, 4.639, 1.64], [4.639, 4.639, 3.28], [0.0, 4.639, 3.28], [0.0, 2.32, 4.92], [0.0, 6.959, 4.92], [2.318, 6.946, 6.588], [2.321, 2.309, 6.577], [-2.635, 4.636, 8.23], [2.613, 4.62, 8.235], [-0.012, 4.612, 8.712], [0.158, 6.788, 11.166], [-0.167, 2.439, 11.168], [-0.382, 4.696, 12.832], [2.394, 6.56, 12.831], [-0.442, 8.007, 13.537], [1.078, 1.868, 13.537], [-2.641, 4.028, 14.093], [1.727, 4.3, 14.094], [3.688, 5.594, 14.784], [-1.346, 5.983, 14.79], [1.168, 6.488, 15.51], [-0.449, 3.466, 15.511], [-3.498, 5.071, 16.299], [2.773, 3.443, 16.296], [-0.976, 5.52, 17.072], [3.219, 5.959, 17.068], [0.279, 7.617, 17.657], [0.679, 2.576, 17.657], [-1.868, 3.462, 18.433], [1.165, 5.068, 18.443], [-1.874, 6.677, 19.161], [-0.265, 0.426, 19.157], [0.626, 7.157, 19.942], [0.211, 2.917, 19.942], [-2.752, 4.618, 20.523], [2.316, 4.174, 20.538], [-0.233, 5.075, 21.303], [-1.872, 2.05, 21.314]]}}, {"contact_face": "(100)", "contact_strains_percent": [4.0, -4.8], "area_angstrom2": 107.6, "formula": "Cd35Si36Te43Ti48", "electron_barrier_eV": 0.46, "hole_barrier_eV": 0.78, "interface_energy_J_per_m2": 0.87, "rough_electron_barriers_at_the_semiconductors_upper_and_lower_faces_from_the_field_in_its_middle_eV": [0.53, 0.38], "depth_of_the_deepest_atom_whose_bonding_differs_from_the_bulks_angstrom": 3.5, "k_mesh": [4, 4, 1], "largest_force_eV_per_angstrom": 0.056, "relaxation_settled": true, "thickest_mixed_layer_angstrom": 0.0, "contact_atoms": 84, "contact_atoms_over_3.6_angstrom_from_the_semiconductors": 60, "structure_from_the_learned_potential": {"lattice_angstrom": [[4.639, 9.278, 0.0], [-9.278, 4.639, 0.0], [0.28, -2.927, 37.143]], "species": ["Si", "Si", "Si", "Si", "Si", "Si", "Si", "Si", "Si", "Si", "Si", "Si", "Ti", "Ti", "Ti", "Ti", "Ti", "Ti", "Ti", "Ti", "Ti", "Ti", "Ti", "Ti", "Te", "Te", "Te", "Te", "Cd", "Te", "Cd", "Te", "Cd", "Cd", "Cd", "Te", "Te", "Te", "Te", "Te", "Cd", "Cd", "Cd", "Cd", "Cd", "Te", "Te", "Te", "Te", "Te", "Cd", "Cd", "Cd", "Cd", "Cd", "Te", "Te", "Te", "Te", "Te", "Cd", "Cd", "Cd", "Cd", "Cd", "Te", "Te", "Te", "Te", "Te", "Cd", "Cd", "Cd", "Cd", "Cd", "Te", "Te", "Te", "Te", "Te", "Cd", "Cd", "Cd", "Cd", "Cd", "Te", "Te", "Te", "Te", "Te", "Cd", "Cd", "Cd", "Cd", "Cd", "Te", "Te", "Te", "Te", "Te", "Te", "Te", "Ti", "Ti", "Ti", "Ti", "Ti", "Ti", "Ti", "Ti", "Ti", "Ti", "Ti", "Ti", "Si", "Si", "Si", "Si", "Si", "Si", "Si", "Si", "Si", "Si", "Si", "Si", "Ti", "Ti", "Ti", "Ti", "Ti", "Ti", "Ti", "Ti", "Ti", "Ti", "Ti", "Ti", "Si", "Si", "Si", "Si", "Si", "Si", "Si", "Si", "Si", "Si", "Si", "Si", "Ti", "Ti", "Ti", "Ti", "Ti", "Ti", "Ti", "Ti", "Ti", "Ti", "Ti", "Ti"], "cartesian_positions_angstrom": [[3.244, 9.961, -15.533], [-2.233, 6.844, -15.514], [0.112, 11.486, -15.537], [-2.941, 13.041, -15.512], [-5.338, 8.433, -15.397], [0.911, 5.331, -15.386], [1.014, 9.391, -14.968], [-4.47, 6.274, -14.943], [-5.167, 12.448, -14.912], [-2.087, 10.899, -14.919], [-1.341, 4.723, -14.908], [-7.573, 7.809, -14.819], [-0.163, 7.228, -14.154], [-2.476, 2.518, -14.13], [-3.192, 8.675, -14.089], [-5.47, 4.041, -14.084], [-8.594, 5.594, -14.068], [-6.296, 10.286, -13.932], [-2.882, 5.605, -13.207], [2.668, 8.809, -13.191], [-3.515, 11.842, -13.133], [-5.94, 7.054, -13.108], [-0.509, 10.1, -13.132], [0.104, 4.067, -12.986], [-0.966, 1.739, -11.935], [-6.96, 4.776, -11.863], [0.696, 7.925, -11.63], [-2.798, 9.693, -11.483], [-4.043, 3.239, -11.48], [-6.868, 9.018, -11.352], [-5.413, 12.013, -10.999], [-1.923, 5.251, -10.842], [-0.453, 9.256, -9.378], [0.276, 4.526, -9.162], [-4.645, 9.088, -9.126], [-4.578, 2.522, -8.503], [-4.677, 11.699, -8.245], [-4.679, 6.541, -8.27], [0.08, 1.989, -8.21], [-0.023, 6.97, -7.814], [2.44, 6.974, -6.43], [-2.243, 2.333, -6.648], [-2.569, 6.941, -6.483], [-2.178, 11.65, -6.626], [-6.926, 6.956, -6.572], [2.32, 9.278, -4.92], [-2.32, 4.639, -4.92], [-2.32, 9.278, -4.92], [-6.959, 4.639, -4.92], [-6.959, 9.278, -4.92], [-4.639, 9.278, -3.28], [0.0, 0.0, -3.28], [0.0, 4.639, -3.28], [0.0, 9.278, -3.28], [-4.639, 4.639, -3.28], [-4.639, 11.598, -1.64], [0.0, 2.32, -1.64], [0.0, 6.959, -1.64], [0.0, 11.598, -1.64], [-4.639, 6.959, -1.64], [-2.32, 6.959, 0.0], [-2.32, 11.598, 0.0], [-6.959, 6.959, 0.0], [2.32, 6.959, 0.0], [-2.32, 2.32, 0.0], [-2.32, 9.278, 1.64], [-6.959, 4.639, 1.64], [-6.959, 9.278, 1.64], [2.32, 9.278, 1.64], [-2.32, 4.639, 1.64], [0.0, 4.639, 3.28], [0.0, 9.278, 3.28], [-4.639, 4.639, 3.28], [-4.639, 9.278, 3.28], [0.0, 0.0, 3.28], [0.0, 6.959, 4.92], [0.0, 11.598, 4.92], [-4.639, 6.959, 4.92], [-4.639, 11.598, 4.92], [0.0, 2.32, 4.92], [-6.925, 7.059, 6.579], [2.309, 6.867, 6.579], [-2.332, 2.482, 6.565], [-2.301, 6.914, 6.511], [-2.264, 11.482, 6.566], [-2.956, 9.194, 8.001], [2.029, 9.347, 8.173], [-2.603, 4.722, 8.284], [-6.718, 9.286, 8.325], [-6.643, 4.596, 8.191], [-4.625, 13.877, 8.98], [-0.024, 4.751, 9.059], [-1.276, 8.777, 10.043], [-5.504, 4.674, 10.944], [1.205, 9.379, 11.096], [3.746, 7.704, 11.409], [-8.507, 6.069, 11.486], [-2.64, 2.816, 11.546], [-2.144, 11.22, 11.595], [0.688, 5.372, 12.048], [-5.421, 8.5, 12.059], [-2.402, 6.882, 12.086], [-1.164, 9.174, 13.167], [-0.432, 3.132, 13.199], [-4.315, 10.741, 13.215], [-6.502, 6.262, 13.23], [-3.55, 4.682, 13.248], [1.836, 7.599, 13.268], [4.588, 9.218, 13.94], [1.486, 10.771, 14.08], [-1.575, 12.333, 14.112], [2.282, 4.613, 14.212], [-0.826, 6.142, 14.23], [-3.904, 7.701, 14.241], [-2.673, 10.107, 14.994], [1.185, 2.434, 14.99], [0.397, 8.585, 15.016], [3.494, 7.039, 15.014], [-1.922, 3.961, 15.022], [-5.011, 5.502, 15.054], [-1.055, 1.777, 15.468], [-7.274, 4.902, 15.482], [-4.146, 3.336, 15.529], [-1.815, 7.997, 15.638], [-4.906, 9.56, 15.632], [1.267, 6.45, 15.642], [2.491, 8.893, 16.422], [0.155, 4.222, 16.473], [-0.604, 10.437, 16.431], [-2.934, 5.776, 16.486], [-3.683, 11.985, 16.407], [-6.033, 7.338, 16.469], [0.543, 1.143, 17.419], [2.873, 5.777, 17.487], [-2.541, 2.67, 17.421], [-0.227, 7.322, 17.493], [-5.661, 4.227, 17.421], [-3.316, 8.876, 17.482], [3.988, 8.003, 18.291], [1.658, 3.344, 18.341], [0.889, 9.554, 18.302], [-1.446, 4.881, 18.347], [-2.206, 11.103, 18.3], [-4.554, 6.441, 18.337], [-1.524, 0.85, 18.902], [0.786, 5.469, 18.932], [-4.627, 2.405, 18.902], [-2.322, 7.015, 18.929], [-7.72, 3.954, 18.902], [-5.397, 8.569, 18.944], [1.906, 7.699, 19.753], [-0.403, 3.046, 19.808], [-1.199, 9.241, 19.753], [-3.554, 4.623, 19.8], [-4.273, 10.792, 19.761], [-6.629, 6.147, 19.827], [4.605, 9.247, 20.782], [2.286, 4.583, 20.813], [1.502, 10.786, 20.766], [-0.825, 6.121, 20.785], [-1.61, 12.353, 20.78], [-3.911, 7.664, 20.82]]}, "structure_relaxed_in_r2scan": {"lattice_angstrom": [[4.639, 9.278, 0.0], [-9.278, 4.639, 0.0], [0.273, -2.942, 37.117]], "species": ["Si", "Si", "Si", "Si", "Si", "Si", "Si", "Si", "Si", "Si", "Si", "Si", "Ti", "Ti", "Ti", "Ti", "Ti", "Ti", "Ti", "Ti", "Ti", "Ti", "Ti", "Ti", "Te", "Te", "Te", "Te", "Cd", "Te", "Cd", "Te", "Cd", "Cd", "Cd", "Te", "Te", "Te", "Te", "Te", "Cd", "Cd", "Cd", "Cd", "Cd", "Te", "Te", "Te", "Te", "Te", "Cd", "Cd", "Cd", "Cd", "Cd", "Te", "Te", "Te", "Te", "Te", "Cd", "Cd", "Cd", "Cd", "Cd", "Te", "Te", "Te", "Te", "Te", "Cd", "Cd", "Cd", "Cd", "Cd", "Te", "Te", "Te", "Te", "Te", "Cd", "Cd", "Cd", "Cd", "Cd", "Te", "Te", "Te", "Te", "Te", "Cd", "Cd", "Cd", "Cd", "Cd", "Te", "Te", "Te", "Te", "Te", "Te", "Te", "Ti", "Ti", "Ti", "Ti", "Ti", "Ti", "Ti", "Ti", "Ti", "Ti", "Ti", "Ti", "Si", "Si", "Si", "Si", "Si", "Si", "Si", "Si", "Si", "Si", "Si", "Si", "Ti", "Ti", "Ti", "Ti", "Ti", "Ti", "Ti", "Ti", "Ti", "Ti", "Ti", "Ti", "Si", "Si", "Si", "Si", "Si", "Si", "Si", "Si", "Si", "Si", "Si", "Si", "Ti", "Ti", "Ti", "Ti", "Ti", "Ti", "Ti", "Ti", "Ti", "Ti", "Ti", "Ti"], "cartesian_positions_angstrom": [[3.25, 9.964, -15.542], [-2.243, 6.803, -15.546], [0.117, 11.487, -15.541], [-2.949, 13.044, -15.523], [-5.319, 8.422, -15.397], [0.906, 5.333, -15.408], [1.026, 9.419, -14.957], [-4.456, 6.286, -14.934], [-5.156, 12.478, -14.859], [-2.064, 10.932, -14.915], [-1.325, 4.722, -14.942], [-7.564, 7.829, -14.849], [-0.186, 7.257, -14.208], [-2.458, 2.545, -14.142], [-3.112, 8.684, -14.14], [-5.47, 4.06, -14.109], [-8.575, 5.624, -14.075], [-6.306, 10.285, -13.978], [-2.859, 5.564, -13.231], [2.655, 8.87, -13.164], [-3.456, 11.88, -13.117], [-5.962, 7.046, -13.12], [-0.559, 10.016, -13.125], [0.124, 4.079, -13.032], [-0.944, 1.79, -11.946], [-6.94, 4.796, -11.858], [0.677, 7.877, -11.665], [-2.871, 9.685, -11.521], [-4.051, 3.235, -11.583], [-6.854, 9.04, -11.397], [-5.386, 12.067, -11.003], [-2.026, 5.314, -10.822], [-0.412, 9.264, -9.419], [0.215, 4.504, -9.258], [-4.666, 9.12, -9.134], [-4.585, 2.527, -8.517], [-4.66, 11.729, -8.221], [-4.7, 6.577, -8.246], [0.064, 1.993, -8.206], [-0.027, 6.954, -7.858], [2.423, 6.972, -6.455], [-2.26, 2.333, -6.653], [-2.558, 6.945, -6.495], [-2.174, 11.633, -6.62], [-6.953, 6.964, -6.568], [2.32, 9.278, -4.92], [-2.32, 4.639, -4.92], [-2.32, 9.278, -4.92], [-6.959, 4.639, -4.92], [-6.959, 9.278, -4.92], [-4.639, 9.278, -3.28], [0.0, 0.0, -3.28], [0.0, 4.639, -3.28], [0.0, 9.278, -3.28], [-4.639, 4.639, -3.28], [-4.639, 11.598, -1.64], [0.0, 2.32, -1.64], [0.0, 6.959, -1.64], [0.0, 11.598, -1.64], [-4.639, 6.959, -1.64], [-2.32, 6.959, 0.0], [-2.32, 11.598, 0.0], [-6.959, 6.959, 0.0], [2.32, 6.959, 0.0], [-2.32, 2.32, 0.0], [-2.32, 9.278, 1.64], [-6.959, 4.639, 1.64], [-6.959, 9.278, 1.64], [2.32, 9.278, 1.64], [-2.32, 4.639, 1.64], [0.0, 4.639, 3.28], [0.0, 9.278, 3.28], [-4.639, 4.639, 3.28], [-4.639, 9.278, 3.28], [0.0, 0.0, 3.28], [0.0, 6.959, 4.92], [0.0, 11.598, 4.92], [-4.639, 6.959, 4.92], [-4.639, 11.598, 4.92], [0.0, 2.32, 4.92], [-6.937, 7.05, 6.577], [2.312, 6.877, 6.585], [-2.33, 2.453, 6.565], [-2.301, 6.914, 6.529], [-2.275, 11.504, 6.565], [-2.926, 9.208, 8.012], [2.043, 9.339, 8.169], [-2.621, 4.704, 8.28], [-6.729, 9.279, 8.329], [-6.652, 4.608, 8.169], [-4.622, 13.864, 8.984], [-0.04, 4.685, 9.036], [-1.345, 8.901, 10.156], [-5.394, 4.812, 10.921], [1.183, 9.342, 11.175], [3.751, 7.708, 11.449], [-8.491, 6.038, 11.51], [-2.661, 2.794, 11.602], [-2.121, 11.322, 11.692], [0.699, 5.361, 12.083], [-5.428, 8.495, 12.095], [-2.39, 6.873, 12.115], [-1.215, 9.158, 13.199], [-0.425, 3.129, 13.213], [-4.308, 10.708, 13.248], [-6.495, 6.262, 13.254], [-3.538, 4.692, 13.274], [1.845, 7.568, 13.303], [4.594, 9.196, 13.946], [1.458, 10.739, 14.129], [-1.576, 12.283, 14.221], [2.28, 4.602, 14.255], [-0.821, 6.134, 14.262], [-3.916, 7.668, 14.283], [-2.693, 10.067, 15.031], [1.185, 2.423, 15.018], [0.375, 8.546, 15.02], [3.498, 7.008, 15.043], [-1.911, 3.956, 15.044], [-5.022, 5.47, 15.08], [-1.051, 1.774, 15.474], [-7.271, 4.906, 15.504], [-4.122, 3.343, 15.566], [-1.815, 7.99, 15.678], [-4.904, 9.553, 15.676], [1.279, 6.459, 15.684], [2.481, 8.887, 16.41], [0.16, 4.219, 16.483], [-0.598, 10.43, 16.423], [-2.935, 5.768, 16.497], [-3.673, 11.979, 16.414], [-6.03, 7.323, 16.483], [0.54, 1.138, 17.434], [2.881, 5.777, 17.52], [-2.526, 2.668, 17.443], [-0.224, 7.323, 17.525], [-5.658, 4.227, 17.437], [-3.308, 8.881, 17.521], [3.991, 8.004, 18.28], [1.661, 3.339, 18.341], [0.892, 9.551, 18.291], [-1.444, 4.88, 18.348], [-2.198, 11.101, 18.296], [-4.546, 6.44, 18.34], [-1.533, 0.828, 18.894], [0.785, 5.452, 18.941], [-4.627, 2.39, 18.889], [-2.325, 7.0, 18.947], [-7.72, 3.94, 18.889], [-5.402, 8.551, 18.952], [1.9, 7.686, 19.722], [-0.409, 3.026, 19.762], [-1.201, 9.225, 19.723], [-3.559, 4.603, 19.766], [-4.28, 10.772, 19.728], [-6.623, 6.138, 19.801], [4.609, 9.24, 20.756], [2.295, 4.582, 20.817], [1.494, 10.772, 20.75], [-0.833, 6.095, 20.78], [-1.604, 12.349, 20.768], [-3.916, 7.671, 20.83]]}}], "notes_on_the_results": {"notes": ["in cells 1 and 2 the two interfaces together are rich in the semiconductor's anions, as the search could choose among a face's endings and add atoms; a real contact with fewer to draw on could have another barrier", "at hole barriers under −0.04 eV the Fermi level is inside r²SCAN's own valence band, whose holes may hold the barrier up", "the search could add or remove atoms at the chemical potentials given, as if from a reservoir, and the interface energy includes what that gained; had the two crystals been their only source, with pure elements left over, the same cells would give 1.75 J/m², or less if those elements reacted in turn", "the calculated gap is 0.2 to 0.4 eV narrower than the measured one"]}, "run_times": ["structure search with the learned potential PET-MAD, 3 runs (65 to 162 atoms): 407 to 1,331 s each on 16 vCPUs (AMD EPYC).", "r²SCAN relaxation in our DFT code, 2 runs (65 to 162 atoms): 65 to 419 s each on 16 vCPUs (AMD EPYC).", "r²SCAN single point in our DFT code (65 atoms): 205 s on 16 vCPUs (AMD EPYC).", "r²SCAN single point in our DFT code (162 atoms): 336 s on 60 vCPUs (Intel Xeon)."]}